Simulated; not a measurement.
{"film": "amorphous TiSi₂O₆", "gas": "CO", "method": "Plane-wave PAW DFT in VASP 6.6.1, at Γ, in fixed periodic cells with one neutral molecule or atom of the gas. The learned potential PET-MAD-S 1.6, with D3, proposed the sites and paths, and chose the optimiser's steps. Any structure here was then relaxed on r²SCAN+rVV10's own forces, with a cutoff of 400 eV and VASP's standard PAW datasets for most non-metals. Those settings also gave the vibrations, and leave multiple bonds such as N₂'s about 1% too long. Energies are single points at those structures, with more accurate datasets and a cutoff of 600 eV, in r²SCAN+rVV10, rev-vdW-DF2, PBE0-D3(BJ) and r²SCAN. The last lacks long-range dispersion, and any of them may prefer another site or path than the first's. Spin is assumed to be absent. Energies have no zero-point or thermal term, unless they say so.", "cells": "The film is modelled by 5 periodic cells, with no surface, which were chosen from 8 for a low energy and a wide gap. They were quenched from the melt, with springs to keep hot anions from pairing: 3 by the learned potential NEP89, under 1 GPa, at a median of about 10 K/ps and 2 by the learned potential PET-MAD-S 1.6 at a median of about 300 K/ps. The learned potential PET-MAD-S 1.6 then annealed each briefly and kept whichever of 210 or more local disturbances lowered it, and r²SCAN+rVV10 relaxed it to zero stress. This case tried 5 of them, with their atoms relaxed again in VASP.", "check_against_measurements": "This case has no verdict of its own. r²SCAN+rVV10's medians, with zero-point energy, were compared with measurements by marks that were set beforehand. For He, Ne, H₂, O₂, Ar and N₂ in plain, melt-quenched amorphous SiO₂ they're 0.07 eV from silica glass's heats of solution on average, and five bind too strongly. That passes the mark of 0.1 eV, but is 64% of their mean size, so it shows little more than that they're small. SiO₂ of ordinary density that was built by bond switching does the same.", "known_errors": "These are in r²SCAN+rVV10, with percentages of the values' mean size. A case's cells scatter by 0.12 eV (33%) on average, as a standard deviation, so a median of five is itself rough. In cells of 22 films, nearly all of light elements, eight k-points, relaxing at the final settings, or single points in a second code (our DFT code) each moved the value by at most 0.006 eV (under 2%) on average, as did eight copies of the cell with one molecule, in the learned potential. A harder search from another seed found a site more than 0.05 eV lower in 1 of 30 cells, by 0.38 eV (57% of that one).", "film_alone": {"atoms_in_a_cell": {"O": 72, "Si": 24, "Ti": 12}, "density_g_per_cm3": 2.49, "median_gap_at_Γ_eV": {"r²SCAN+rVV10": 3.71, "rev-vdW-DF2": 3.31, "PBE0-D3(BJ)": 5.78, "r²SCAN": 3.71}}, "definitions": "A cell's energy of solution is that of moving one molecule or atom from the vacuum to the lowest site found in that cell, and is negative where it binds. The gas has to stay whole, with no new covalent bond, though it may bind to a metal's ion, and H₂O, NH₃, HF and H₂ to any cation. The potential relaxed it from dozens of starts in each cell, and r²SCAN+rVV10 from the lowest few of those. A real film also has rare sites that cells so small lack, which could hold the first of a gas more tightly. The gas's vibrations are harmonic, with the film held. One whose force constant is negative or under 0.05 eV/Å² is listed as soft, and is raised to that wherever it's used. The film's strain energy is that of its atoms as they stand, with the gas taken away, minus the relaxed film's. Two of the film's atoms count as bonded up to 0.33 Å beyond their covalent radii's sum, but not a metal to a metal, Si or Ge, nor two cations that only share an edge. A bond is listed as broken or made only if their distance also changes by more than 0.5 Å.", "cells_with_a_value": 5, "free_gas_in_r²SCAN+rVV10": {"bonds_Å": [1.135], "wavenumbers_per_cm": [2190]}, "median_energy_of_solution_eV": {"r²SCAN+rVV10": -0.41, "rev-vdW-DF2": -0.33, "PBE0-D3(BJ)": -0.34, "r²SCAN": -0.15}, "methods_with_dispersion_agree": {"on_the_sign": true, "spread_eV": 0.08, "as_a_percent_of_r²SCAN+rVV10's": 20}, "r²SCAN+rVV10's_median_with_the_gas's_zero-point_energy_eV": -0.35, "by_cell": {"cell 1": {"energy_above_the_free_gas_eV": {"r²SCAN+rVV10": -0.33, "rev-vdW-DF2": -0.23, "PBE0-D3(BJ)": -0.24, "r²SCAN": -0.06}, "r²SCAN+rVV10": {"zero-point_energy_above_the_free_gas's_eV": 0.05, "gas's_wavenumbers_per_cm": [80, 100, 130, 240, 300, 2200], "gas's_bonds_Å": [1.133], "nearest_contacts_Å": "C···Ti 2.60, C···O 2.66, C···O 2.82, C···O 2.97, C···O 2.99, O···O 3.04", "gas's_Bader_charge": 0.0, "from_its_centre_to_the_untouched_film's_nearest_atom_Å": 2.62, "film's_largest_move_Å": "O 0.55", "film's_strain_energy_eV": 0.17, "film's_bonds_changed": {"made": {"Ti–O": 1}}, "gas's_atoms_from_its_centre_Å": "O 0.00 0.02 0.49; C 0.00 -0.03 -0.65", "film's_atoms_within_4_Å_of_that_centre": "O -2.20 -0.10 -2.15; O 0.43 -2.99 -0.75; O 2.46 1.47 -1.38; Ti -0.73 0.50 -3.08; O 1.72 -2.29 1.45; O 0.25 1.93 -2.66; O -2.33 1.86 1.51; O -1.72 -2.76 0.91; O 2.32 0.10 2.50; O 2.79 -1.79 -0.83; Si 1.88 -2.88 -0.05; O 0.78 3.35 -0.55; Si 1.43 2.64 -1.86; O 1.92 2.58 1.70; O -0.62 -1.85 3.16; O -1.03 0.73 3.54; O 0.39 -0.76 -3.72; Ti -1.25 -3.66 -0.61; Si 2.70 -1.47 2.43; Si 3.04 1.48 2.06"}}, "cell 2": {"energy_above_the_free_gas_eV": {"r²SCAN+rVV10": -0.41, "rev-vdW-DF2": -0.36, "PBE0-D3(BJ)": -0.24, "r²SCAN": -0.15}, "r²SCAN+rVV10": {"zero-point_energy_above_the_free_gas's_eV": 0.05, "gas's_wavenumbers_per_cm": [60, 100, 130, 240, 300, 2220], "gas's_bonds_Å": [1.131], "nearest_contacts_Å": "C···Ti 2.50, C···O 2.78, C···O 2.88, C···O 2.92, C···O 3.03, O···O 3.14", "gas's_Bader_charge": 0.03, "from_its_centre_to_the_untouched_film's_nearest_atom_Å": 2.92, "film's_largest_move_Å": "O 0.66", "film's_strain_energy_eV": 0.25, "film's_bonds_changed": {"made": {"Ti–O": 2}}, "gas's_atoms_from_its_centre_Å": "O 0.47 0.07 -0.09; C -0.63 -0.09 0.12", "film's_atoms_within_4_Å_of_that_centre": "O 0.35 -0.86 2.89; Ti -3.09 -0.29 0.53; O -0.54 1.49 -2.82; O -2.82 1.51 0.73; O 1.13 -0.65 -3.08; O -2.54 -1.81 1.41; O -3.18 -0.72 -1.17; O -1.21 3.21 -0.62; O -0.16 3.11 1.83; O 2.03 3.02 -0.09; O 0.97 -3.29 1.28; Si 0.05 0.30 -3.80; O 1.84 1.44 3.05; Ti 0.43 3.82 0.25; Si 0.88 0.36 3.80"}}, "cell 3": {"energy_above_the_free_gas_eV": {"r²SCAN+rVV10": -0.46, "rev-vdW-DF2": -0.33, "PBE0-D3(BJ)": -0.34, "r²SCAN": -0.18}, "r²SCAN+rVV10": {"zero-point_energy_above_the_free_gas's_eV": 0.07, "gas's_wavenumbers_per_cm": [80, 170, 190, 260, 340, 2220], "gas's_bonds_Å": [1.132], "nearest_contacts_Å": "C···Ti 2.41, C···O 2.66, C···O 2.69, O···O 2.90, C···O 2.90, O···O 2.91", "gas's_Bader_charge": 0.01, "from_its_centre_to_the_untouched_film's_nearest_atom_Å": 2.5, "film's_largest_move_Å": "Ti 0.65", "film's_strain_energy_eV": 0.18, "film's_bonds_changed": {"broken": {"Ti–O": 1}, "made": {"Ti–O": 1}}, "gas's_atoms_from_its_centre_Å": "O 0.41 -0.08 0.25; C -0.55 0.11 -0.33", "film's_atoms_within_4_Å_of_that_centre": "O 0.89 -0.84 -2.37; O -1.28 0.54 2.54; Ti -2.85 0.29 -1.02; O -3.00 -0.27 0.72; O 1.02 1.80 2.37; O 0.62 3.10 0.15; O -0.15 1.49 -2.85; Si -2.42 -0.55 2.20; O 1.81 -2.71 -0.73; Si 2.20 -1.68 -1.93; O -0.85 -3.33 0.34; Si 1.74 2.72 1.26; O 2.90 1.80 0.64; Si 0.97 0.46 -3.37; O -2.59 -0.91 -2.29; O -2.56 2.00 -1.51; Si -0.38 1.76 3.15; O 3.39 -0.72 -1.40; O -2.01 -2.14 2.33"}}, "cell 4": {"energy_above_the_free_gas_eV": {"r²SCAN+rVV10": -0.33, "rev-vdW-DF2": -0.27, "PBE0-D3(BJ)": -0.34, "r²SCAN": -0.08}, "r²SCAN+rVV10": {"zero-point_energy_above_the_free_gas's_eV": 0.03, "gas's_wavenumbers_per_cm": [40, 70, 110, 110, 200, 2170], "gas's_bonds_Å": [1.138], "nearest_contacts_Å": "C···O 2.88, O···O 3.01, C···O 3.04, O···O 3.12, C···O 3.13, C···O 3.13", "gas's_Bader_charge": -0.02, "from_its_centre_to_the_untouched_film's_nearest_atom_Å": 3.06, "film's_largest_move_Å": "O 0.06", "film's_strain_energy_eV": 0.01, "film's_bonds_changed": "none", "gas's_atoms_from_its_centre_Å": "O 0.21 0.28 -0.34; C -0.28 -0.37 0.45", "film's_atoms_within_4_Å_of_that_centre": "O -2.92 0.73 0.78; O 2.28 0.33 2.11; O -0.81 -0.93 -3.11; O 2.16 -0.43 -2.52; O -2.66 -1.77 -1.02; O 1.68 -2.16 1.95; O 2.20 2.47 0.63; Si 3.10 1.18 1.00; O 3.43 0.33 -0.35; Ti -3.56 -0.91 0.32; Ti 0.76 -0.16 -3.62; O -1.47 2.56 -2.30; Si 2.74 -1.14 2.61; Si 3.45 0.37 -1.96; O -3.07 -1.81 1.78"}}, "cell 5": {"energy_above_the_free_gas_eV": {"r²SCAN+rVV10": -0.56, "rev-vdW-DF2": -0.49, "PBE0-D3(BJ)": -0.5, "r²SCAN": -0.33}, "r²SCAN+rVV10": {"zero-point_energy_above_the_free_gas's_eV": 0.05, "gas's_wavenumbers_per_cm": [50, 70, 160, 280, 300, 2210], "gas's_bonds_Å": [1.134], "nearest_contacts_Å": "C···Ti 2.44, C···O 2.74, C···O 2.85, C···O 2.88, O···O 3.12, C···O 3.12", "gas's_Bader_charge": 0.01, "from_its_centre_to_the_untouched_film's_nearest_atom_Å": 3.12, "film's_largest_move_Å": "O 0.15", "film's_strain_energy_eV": 0.07, "film's_bonds_changed": "none", "gas's_atoms_from_its_centre_Å": "O -0.08 0.33 0.35; C 0.11 -0.44 -0.46", "film's_atoms_within_4_Å_of_that_centre": "Ti 0.44 -2.50 -1.71; O -0.18 -3.11 0.07; O 2.33 2.30 -0.15; O 2.14 -2.39 -0.89; O 3.19 -0.02 -1.08; O -1.41 -2.21 -2.15; O -2.29 2.46 0.89; O -0.04 3.54 -0.06; O -3.09 -1.82 -0.17; O 0.99 -1.48 -3.27; Si 3.58 1.28 -0.23; O -0.05 -2.67 2.80; Si -0.61 -3.55 1.54"}}}, "notes_on_the_results": {"doubts": ["At cell 1's lowest site, the film has settled 0.05 eV below its first form, even with the gas taken out, so that energy counts from the settled film.", "At cell 3's lowest site, the film has settled 0.09 eV below its first form, even with the gas taken out, so that energy counts from the settled film."]}, "run_times": ["r²SCAN+rVV10 relaxation and vibrations of the free gas, in VASP (2 atoms): 667 s on 16 vCPUs (AMD EPYC).", "single points in r²SCAN+rVV10, then rev-vdW-DF2, then r²SCAN, then PBE0-D3(BJ), in VASP, 18 runs (2 to 110 atoms): 187 to 4,370 s each on 16 vCPUs (AMD EPYC, Intel Xeon).", "r²SCAN+rVV10 relaxation of the film alone, in VASP, 13 runs (108 atoms): 319 to 1,411 s each on 16 vCPUs (AMD EPYC, Intel Xeon).", "the search for sites and paths with the learned potential PET-MAD-S 1.6, 5 runs (110 atoms): 3,761 to 9,866 s each on 16 vCPUs (AMD EPYC).", "r²SCAN+rVV10 relaxation of the gas at a site, in VASP, 17 runs (110 atoms): 335 to 1,705 s each on 16 vCPUs (AMD EPYC, Intel Xeon).", "r²SCAN+rVV10 search for the saddle at a top, in VASP, 22 runs (110 atoms): 617 to 4,472 s each on 16 vCPUs (AMD EPYC, Intel Xeon).", "r²SCAN+rVV10 relaxations from both sides of the highest top, in VASP, 5 runs (110 atoms): 3,083 to 4,407 s each on 16 vCPUs (AMD EPYC).", "single points in r²SCAN+rVV10, in VASP, 10 runs (108 atoms): 444 to 1,008 s each on 16 vCPUs (AMD EPYC, Intel Xeon).", "r²SCAN+rVV10 vibrations of the gas in the held film, in VASP, 10 runs (110 atoms): 1,014 to 1,525 s each on 16 vCPUs (AMD EPYC, Intel Xeon)."]}